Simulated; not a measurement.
{"formula": "KHf4CN4", "space_group": "R-3m", "property": "electric field gradients and quadrupole couplings", "method": {"name": "r²SCAN", "program": "dft", "known_error": "In our tests on 74 crystals, 83 quadrupole couplings of various elements lay typically 10% from the measured ones, and within 25% four times in five, though small ones can be far off."}, "notes": ["The gradients are for atoms at rest. Vzz is the tensor's principal value of largest size. A coupling is the size of eQVzz/h, for the isotope's tabulated quadrupole moment Q (Stone, IAEA, INDC(NDS)-0833, 2021). A site's number counts its element's sites in the structure's order.", "Spin–orbit coupling is left out, which can move the gradients at and beside Hf. In our tests it moved some heavy elements' by next to nothing, and Bi's in Bi₂Se₃ by over half."], "structure": {"cell": {"a": 3.248, "c": 43.108}, "sites": [["K", "3a", 0, 0, 0], ["Hf", "6c", 0, 0, 0.1967], ["Hf", "6c", 0, 0, 0.4055], ["C", "3b", 0, 0, 0.5], ["N", "6c", 0, 0, 0.1051], ["N", "6c", 0, 0, 0.2837]], "relaxed_in": "r²SCAN", "starting_structure": "a calculated one, made by putting other elements into a structure from the Materials Project or the Crystallography Open Database and relaxing it with the learned potential PET-OMat"}, "values": {"sites": {"K": {"Vzz_1e21_V_per_m2": -6.39, "asymmetry": 0.0, "isotope": "39K", "quadrupole_coupling_size_MHz": 9.32, "highest_NQR_line_MHz": 4.66}, "Hf1": {"Vzz_1e21_V_per_m2": 0.51, "asymmetry": 0.0, "isotope": "177Hf", "quadrupole_coupling_size_MHz": 41.5, "highest_NQR_line_MHz": 8.89}, "Hf2": {"Vzz_1e21_V_per_m2": 16.8, "asymmetry": 0.0, "isotope": "177Hf", "quadrupole_coupling_size_MHz": 1370, "highest_NQR_line_MHz": 294}, "C": {"Vzz_1e21_V_per_m2": 0.17, "asymmetry": 0.0}, "N1": {"Vzz_1e21_V_per_m2": -1.08, "asymmetry": 0.0, "Vzz_axis": "along c", "isotope": "14N", "quadrupole_coupling_size_MHz": 0.536, "highest_NQR_line_MHz": 0.402}, "N2": {"Vzz_1e21_V_per_m2": 1.68, "asymmetry": 0.0, "Vzz_axis": "along c", "isotope": "14N", "quadrupole_coupling_size_MHz": 0.83, "highest_NQR_line_MHz": 0.622}}}, "ground_state": {"method": "r²SCAN", "program": "dft", "energy_above_hull_meV_per_atom": 6, "magnetic_order": "none"}, "notes_on_the_results": {"notes": ["By Löwdin's projections, N1's p orbital along the axis of Vzz holds 1.45 electrons, and the two across it 1.43 each on average; N2's p orbital along the axis of Vzz holds 1.43 electrons, and the two across it 1.46 each on average. These counts move charge from anions to cations, so they compare only between sites with like neighbours, and to about 0.03 electron. In our tests an imbalance of under 0.2 electron followed the gradient poorly.", "At K, Hf1, Hf2 and C, a coarser mesh of k-points may change the gradient by up to a quarter, or by 0.04 × 10²¹ V/m² where it is small."]}, "run_times": {"this_property": ["r²SCAN single point with electric field gradients, 2 runs (10 atoms): 10 s (3,125 k-points) and 18 s (1,600 k-points) on 16 vCPUs.", "r²SCAN single point (10 atoms, 675 k-points): 35 s on 4 vCPUs (Intel Xeon).", "Together these used 9.8 vCPU-minutes."]}}